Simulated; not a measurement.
{"formula": "Sc3CoSb2", "space_group": "Pnma", "property": "Bader charges", "method": {"name": "r²SCAN, with Bader's analysis of the density", "program": "our DFT code", "known_error": "In our tests on over 100 crystals, our DFT code's and VASP's mean charges of an element differed by 0.01 e in the median, and by about 0.3 e at most, in perchlorates, where our DFT code's match a calculation with all the electrons."}, "notes": ["Sites are numbered by element in the order of the structure's list, and are given only where an element's atoms differ by 0.05 e or more.", "A Bader charge is not an oxidation state: in a salt it's usually smaller, and in an alloy it also counts how the atoms share the space.", "Our own script averages the atoms' charges, and gives any maximum of the density on a bond between two like atoms of a non-metal or metalloid to those atoms.", "Electrons between the atoms, as in an electride, count as an atom's unless the density has a maximum there.", "The values leave out spin–orbit coupling.", "The remaining notes are on the crystal's structure and ground state.", "r²SCAN puts the magnetic metals Cr, Fe and Co too low in energy beside many of their compounds, so one that has been made can seem unstable, most of all where that element is among its competing phases."], "caution": "The crystal's structure or ground state is in some doubt; see the notes after the results.", "structure": {"cell": {"a": 11.217, "b": 4.118, "c": 11.06}, "sites": [["Sc", "4c", 0.0606, 0.25, 0.1257], ["Sc", "4c", 0.2392, 0.25, 0.7885], ["Sc", "4c", 0.382, 0.25, 0.0465], ["Co", "4c", 0.1279, 0.25, 0.3519], ["Sb", "4c", 0.3093, 0.25, 0.4913], ["Sb", "4c", 0.4981, 0.25, 0.8068]], "relaxed_in": "r²SCAN", "starting_structure": "a calculated one from the Alexandria database"}, "values": {"mean_charges_e": {"Sc": 1.47, "Co": -1.23, "Sb": -1.59}, "charges_of_unlike_sites_e": {"Sb1": -1.73, "Sb2": -1.46}, "mean_basin_volumes_Å3": {"Sc": 12.7, "Co": 20.2, "Sb": 34.7}}, "ground_state": {"method": "r²SCAN", "program": "our DFT code", "energy_above_hull_meV_per_atom": 55, "magnetic_order": "antiferromagnetic"}, "notes_on_the_results": {"notes": ["The remaining notes are on the crystal's structure and ground state.", "DFT often gives a metal weak moments that the real one lacks, so this one's may not be real."]}, "run_times": {"this_property": ["Our DFT code, r²SCAN single point with Bader charges, 2 runs (24 atoms, 192 k-points, spin-polarised): 5.6 to 7.8 min each on 16 vCPUs (Intel Xeon)."]}}